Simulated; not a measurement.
{"material": "amorphous Ni₆₃Ti₂₁P₁₆", "nominal_atomic_percent": {"Ni": 63.0, "P": 16.0, "Ti": 21.0}, "how_its_cells_were_made": "The learned potential PET-MAD-S 1.6 cooled 6 melts of about 100 atoms (starting temperature 1600 to 1800 K) at 18 to 20 K/ps, with its pressure corrected to DFT's, to 45% of their starting temperature, and then to 300 K in a few ps. VASP, in r²SCAN at one k-point, without spin, then relaxed each glass's atoms and volume at 0 K. So fast a quench leaves more disorder than a real glass has, and the composition may really crystallise or unmix.", "cell": "Number 6 of 6. One cell's values scatter about the glass's.", "atoms_in_the_cell": {"Ni": 63, "P": 16, "Ti": 21}, "structure": {"method": "A learned potential's quench, relaxed in r²SCAN by VASP.", "cubic_cell_side_angstrom": 10.588, "positions_angstrom": {"Ni": [[6.55, 8.55, 0.85], [3.92, 8.58, 4.65], [1.76, 9.88, 1.6], [0.18, 0.18, 6.34], [2.99, 6.05, 5.14], [7.08, 10.27, 4.53], [8.06, 8.52, 2.71], [9.02, 0.21, 2.46], [4.88, 4.09, 4.99], [9.84, 4.69, 4.27], [6.57, 5.21, 7.91], [0.53, 5.72, 6.12], [2.9, 5.8, 7.58], [2.35, 3.75, 6.49], [5.87, 7.74, 3.28], [4.69, 8.92, 9.82], [6.62, 0.8, 6.79], [7.59, 8.02, 5.05], [8.15, 3.5, 8.96], [4.77, 0.12, 3.59], [6.32, 2.03, 0.69], [2.28, 1.32, 6.44], [2.11, 7.47, 1.21], [2.75, 2.81, 1.57], [9.95, 0.32, 8.95], [4.51, 2.36, 6.76], [8.25, 5.71, 6.0], [7.2, 6.4, 1.51], [0.81, 7.15, 8.23], [3.68, 6.79, 2.94], [4.95, 0.37, 8.35], [7.63, 6.01, 3.73], [7.79, 4.04, 2.1], [7.33, 7.45, 7.36], [0.8, 1.42, 2.39], [9.32, 2.55, 3.23], [0.81, 4.75, 8.24], [5.98, 1.87, 4.75], [0.85, 1.96, 10.53], [5.06, 2.8, 2.67], [9.61, 9.33, 4.58], [9.08, 8.26, 8.87], [8.58, 1.48, 5.42], [4.83, 6.83, 0.74], [8.79, 5.09, 0.15], [6.48, 4.51, 0.1], [6.65, 10.57, 2.08], [1.1, 6.36, 3.41], [9.55, 6.04, 2.23], [5.02, 7.24, 8.09], [6.93, 3.19, 6.73], [0.56, 8.78, 10.17], [6.81, 9.28, 8.79], [0.51, 2.48, 5.18], [9.0, 7.55, 0.46], [4.56, 5.16, 9.38], [7.46, 1.06, 9.23], [9.6, 7.68, 6.52], [9.39, 3.67, 6.65], [4.26, 0.22, 5.85], [2.99, 5.25, 0.94], [8.44, 9.88, 0.2], [3.01, 4.5, 3.21]], "P": [[7.21, 1.92, 2.84], [2.14, 8.34, 3.27], [0.19, 9.17, 7.8], [6.04, 10.55, 10.51], [9.63, 6.97, 4.41], [2.67, 9.36, 10.3], [4.56, 3.56, 0.55], [3.07, 0.86, 2.42], [1.43, 4.39, 4.61], [10.25, 0.74, 4.17], [3.48, 7.74, 6.62], [4.61, 4.51, 7.17], [10.4, 0.13, 0.68], [3.1, 1.7, 8.41], [10.45, 3.85, 10.01], [8.65, 1.81, 7.59]], "Ti": [[7.44, 3.82, 4.55], [2.58, 9.8, 7.89], [8.4, 9.83, 6.94], [10.37, 8.47, 2.26], [5.63, 2.79, 8.95], [0.58, 2.31, 7.9], [9.17, 5.75, 8.25], [5.71, 9.1, 6.38], [2.46, 3.79, 9.67], [3.69, 0.94, 0.05], [1.26, 8.04, 5.6], [5.66, 6.39, 5.52], [5.42, 5.23, 2.6], [6.85, 6.85, 9.73], [8.85, 2.22, 0.57], [2.97, 7.03, 9.57], [4.31, 9.09, 1.87], [0.41, 6.22, 0.03], [3.21, 2.36, 4.39], [1.97, 10.48, 4.44], [0.57, 3.98, 1.97]]}}, "density": {"method": "The volume that VASP's r²SCAN gave after the learned potential's quench.", "known_error": "Against 31 measured amorphous metals it was 3% high on average, and its root-mean-square error in a change was 9%.", "g_per_cm3": 7.27}, "resistivity": {"method": "Calculated by the Kubo–Greenwood formula, in r²SCAN without spin, by our plane-wave PAW DFT code, at 500 eV on a shifted 3×3×3 mesh. The formula's delta function is broadened to a half-width of 0.1 eV at 1/e of its height. The conductivity is averaged over the axes. The structure is VASP's relaxed one, with no thermal motion, so the temperature enters only by the Fermi function. Spin–orbit coupling, localisation beyond the cell, and a real sample's impurities, voids and surfaces are left out.", "known_error": "It narrowly missed our bar on 93 measured amorphous metals with under 40% of Mn, Fe and Co. It was about 10% low on average, and the root-mean-square error of the logarithm was 26% (32% among films), against 53% for one constant. By a split made afterwards, the 71 that are based on transition metals give 21% against 28%, with 83% of clearly different pairs in the right order, where our bar is 85%. All ten that measure over 300 µΩ cm came out at 0.4 to 0.7 of that. Only one of the 93 held nitrogen, and none was a boride or phosphide of an early transition metal.", "at_300_k_microohm_cm": 183.0, "at_other_broadenings_microohm_cm": {"0.05 eV": 193.0, "0.2 eV": 175.0, "0.4 eV": 166.0}, "notes_on_the_results": {"cautions": ["Among the checked alloys that were calculated at 100 to 200 µΩ cm, one constant did as well as this method (22%), so a small difference from another such alloy may not be real."]}}, "density_of_states": {"method": "Our sums over the same levels, in r²SCAN without spin, by our plane-wave PAW DFT code, each broadened by exp(−x²/s²) with s = 0.15 eV, and counting both spins.", "known_error": "It wasn't checked against measurements. A measured Sommerfeld coefficient is larger than the bare one, by the electrons' coupling to vibrations and spins.", "at_the_fermi_level_per_ev_and_atom": 0.67}, "run_times": ["r²SCAN ground state and Kubo–Greenwood sums in our DFT code (100 atoms): 209 s on 16 vCPUs (AMD EPYC)."]}